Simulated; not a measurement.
{"defect": "a vacancy of O", "passivant": "2 H", "place": "1.1 Å into the amorphous HfO₂ from interface 1, monolayer WS₂ under amorphous HfO₂", "stack": "amorphous HfO₂ on monolayer WS₂", "series": ["the passivants of one O vacancy (at O160, a vacancy of O) in a stack of amorphous HfO₂ on monolayer WS₂, by the passivant", "2 H, at the vacancy that O160 leaves in a stack of amorphous HfO₂ on monolayer MoS₂, and in stacks of the same bonding, by the sheet's metal"], "model": "The clean cell has 198 atoms and is 12.7 × 11.0 Å in the plane. It repeats 6 Å of monolayer WS₂ and 13 Å of amorphous HfO₂, with no vacuum. The periodic stack alternates unstrained monolayer WS₂ with amorphous HfO₂, whose outermost O atoms are 11 Å apart, across van der Waals gaps. One S atom has a weak bond of 2.9 Å to an exposed Hf. The oxide's faces have 2.9 hydroxyl groups per nm². The oxide was melted and quenched alone, between flat walls, on the learned potential NEP89, and then annealed on the learned potential PET-MAD, while a restraint kept the film from polarising along the normal. This one was chosen from 8 that r²SCAN+rVV10 relaxed, by their energies, gaps, built-in fields and odd coordinations. It was made with Mo, of which W then replaced all. r²SCAN+rVV10 aged it by keeping whichever of 294 local disturbances lowered it without ordering the glass further, and relaxed its atoms and its period. It is one model of many possible local structures.", "method": "Plane-wave PAW DFT in our DFT code, with waves that fade out about a cutoff of 510 eV and end at 561, the one k-point (¼, ¼, ¼) and 0.01 eV of Gaussian smearing. The meta-GGA r²SCAN and the screened hybrid HSE06 each relaxed all the atoms, at a fixed lattice. In this stack r²SCAN has rVV10 and HSE06 has D3(BJ), and the others have no dispersion. In the model that corrects for periodic images, the sheet has its bulk crystal's permittivities over one layer's spacing, and a further 0.6 Å of vacuum, with smoothed edges, parts it from the insulator on each side. That width was fitted to the far atoms' potentials in 58 charged states of such stacks with glasses, and in five with h-BN. The learned potential PET-MAD, which knows no charge, relaxed 34 starts of the bare defect and 56 with the passivant, and proposed their forms. Rough neutral single points, and then the relaxed states' orbitals, suggested which charges could be stable with the Fermi level between about -1.3 and 3.7 eV on HSE06's scale below. No charge past ±4 was tried, nor past ±2 in a cell that differs from the clean one only by an O atom or an added H. r²SCAN relaxed the likeliest forms, and any that were built by rule, with the charge +2, +1 or 0 when bare and +4, +3, +2, +1 or 0 with the passivant. In each charge that the bare defect or the passivated one held, it also relaxed any new form among the lowest two that another learned potential found from those forms and 32 or more distortions. For the bare and the passivated defect that search had two rounds, whose starts and forms are counted together, repeats included. The second had more and other distortions, and handed up to twice as many forms to r²SCAN. HSE06 relaxed the lowest of them, and further starts. Each charge's lowest state was then solved again with a free spin and a search for lower electronic states. A charge counts only if it stays at the defect, and its periodic images are removed by this study's own solution of Komsa and Pasquarello's model for layered dielectrics. The single points are only of the charges that HSE06 holds. So small a cell can't show a shallow level. A layer's band edges are calculated apart, in the same functional on a k-mesh, and lined up by the potential at its inner atoms. They are the bulk material's, and lack a thin layer's confinement, though a monolayer's are those of the lone sheet. A crystal's have r²SCAN's shift from spin–orbit coupling, which nothing else has, and a glass's lie in the tails of its bands. No energy has vibrations or temperature.", "known_errors": "Against 10 measured activation energies of H₂'s reaction with dangling bonds and of the H's loss, with zero-point terms, HSE06 was 0.35 eV off on average (16% of their size). That missed our marks, but beat predicting no change between like cases. The others' mean misses were: HISS 0.36 eV (17%), r²SCAN 0.39 eV (18%). At the Si and Ge of a channel, its barriers counted from H₂ in the gas were on average 0.33 eV too low (21%), and its energies to free an H atom 0.48 eV too high (18%). Some of the measured barriers count from H₂ dissolved in the oxide, which could move that first error by 0.1 eV (6%) either way. Those are all in Si, SiGe, SiC or SiO₂, and no other material's, passivant's or step's energy was checked. r²SCAN's anharmonic X–H stretches were on average 2.6% from 12 measured ones, some of them on free surfaces. That failed our check, as it did no better between like cases than predicting no change. Against 10 measured levels of dangling bonds at Si and SiC under SiO₂, HSE06 was 0.58 eV off on average (28% of the gap). That failed our check, as it did no better between like cases than predicting no change. On Si its +1/0 levels were on average 0.31 eV too low (28%), and its 0/−1 levels 0.13 eV too high (12%). On SiC those of a C adatom over a second-layer C, which may not be the measured centre, were 2.01 eV too high (62%). Against 46 measured levels of main-group defects in bulk crystals, placed in the middle of such stacks' channels, HSE06 gave a value for 43, and was 0.13 eV off on average (7% of the gap). That missed our marks, but beat predicting no change between like cases. Against 24 measured levels of transition metals placed likewise, HSE06 was 0.18 eV off on average (13% of the gap). That passed our check. Against 9 measured levels in insulators, which are less surely assigned, HSE06 gave a value for 7, and was 0.54 eV off on average (8% of the insulator's calculated gap), mostly too low. That missed our marks, but beat predicting no change between like cases. Against 36 measured valence offsets at insulators, HSE06 was 0.73 eV off on average (36% of their size), mostly too low. That missed our marks, but beat predicting no change between like cases. HSE06's isotropic hyperfine couplings were a median of 22% from 9 measured ones. That missed our marks, but beat predicting no change between like cases. A 4×4 k-mesh moved r²SCAN's formation energies of seven defects by up to 0.03 eV (about 1%) in a stack on Si that is 12 Å wide, and a Si vacancy's by 0.18 eV (about 5%) in one of 11 Å. The search for forms had one round unless the method says two, and it can miss a lower one, above all in a glass. After one round, a harder search put some charge over 0.1 eV lower in r²SCAN in 18 of 70 random defects, by 0.55 eV on average (19% of those formation energies) and up to 1.3. After two, a third round did so in 8 of 50 others, by 0.47 eV on average (23% of those formation energies) and up to 1.0. A state with fewer than two unpaired electrons had our DFT code's light search for lower electronic states, and its standard one lowered none of 180 such states. In 139 defects, VASP's r²SCAN levels on the same structures differed by 0.02 eV on average (0.8% of the first layer's HSE06 gap). In 73 cases drawn at random, a wider search from another seed found a passivated form over 0.1 eV lower in r²SCAN for 21, by up to 3.44 eV (74% of its binding energy). In 69 cases, VASP's r²SCAN binding energy on the same structures differed by 0.03 eV on average (0.5%).", "notes": ["In HSE06's charge +4 the passivant has left the vacancy's neighbours, and bonds only to O99 and O183. The vacancy has itself moved or spread, so that charge's energies and levels include a rearrangement, which the bare defect's may lack. ", "In HSE06's charge +3 the passivant has left the vacancy's neighbours, and bonds only to O99 and O183. That charge's energies and levels are those of the open vacancy with the passivant beside it.", "The lone interstitial: In HSE06's charge +1 it brings the new bonds Hf80–O147 and O187–H199.", "Where a charge has rebonded, that goes into its binding and reaction energies too.", "At a level outside the gap of monolayer WS₂, one of the two charges would in time give its carrier to those bands. It stays at the defect here, since this thin cell's gap is wider or its own atoms hold it.", "Bare: In HSE06's charge +2 every held start rebonded, so that the defect left the site at which it was made, or spread into the glass. A level to a charge that stayed includes that rearrangement, which needn't be undone when the carrier returns.", "Bare: No vacancy was annealed. An ionic glass can close up around an ionised one, so charge +2 may reach lower forms, which would raise its levels. In two bulk cells of amorphous IGZO, anneals gained 0.5 to 0.9 eV, though much of that may have been the glass's own ageing.", "Bare: The defect may have further levels in its own layer's wider gap, since a charge whose orbital lies in the bands of monolayer WS₂ can't be kept on it here.", "Bare: A level within about 1 eV of an edge of amorphous HfO₂ may be that of a carrier which the glass traps by itself, beside the defect.", "With the passivant: In HSE06's charge +4 every held start rebonded, so that the defect left the site at which it was made, or spread into the glass. A level to a charge that stayed includes that rearrangement, which needn't be undone when the carrier returns.", "With the passivant: The defect may have further levels in its own layer's wider gap, since a charge whose orbital lies in the bands of monolayer WS₂ can't be kept on it here."], "conventions": "Edges, levels and orbitals count from each functional's own valence edge of monolayer WS₂, where that layer comes nearest to the bare defect, though a lone interstitial inside that layer counts from the edge at its own place. A built-in field makes that edge vary with depth, which moves any energy that changes the charge. A binding energy is what it takes to remove the passivant, and a reaction energy is negative where passivation gives energy off. An energy at an edge or at mid-gap has the Fermi level there in monolayer WS₂, and each defect in its lowest held charge. Atoms keep their numbers in the clean stack, added ones follow those, and z runs across the layers. Each near atom is at its periodic image nearest the defect, so a bond may cross the cell's edge. An IAO charge is an atom's charge in our DFT code's intrinsic atomic orbitals.", "band_edges_eV": {"HSE06": {"monolayer WS₂": {"valence": 0.0, "conduction": 2.07}, "amorphous HfO₂": {"valence": -1.27, "conduction": 4.29}}, "HISS": {"monolayer WS₂": {"valence": 0.0, "conduction": 2.15}, "amorphous HfO₂": {"valence": -1.72, "conduction": 4.64}}, "TASK": {"monolayer WS₂": {"valence": 0.0, "conduction": 1.78}, "amorphous HfO₂": {"valence": -0.73, "conduction": 4.59}}, "r²SCAN": {"monolayer WS₂": {"valence": 0.0, "conduction": 1.71}, "amorphous HfO₂": {"valence": -0.79, "conduction": 3.63}}}, "binding_energy_eV": {"against 2 free H atoms": {"with both in charge +2": {"HSE06": 4.59, "HISS": 4.49, "r²SCAN": 4.6}, "with both in charge +1": {"HSE06": 4.39, "HISS": 4.15, "r²SCAN": 4.47}, "at the valence edge": {"HSE06": 7.86, "HISS": 7.92, "r²SCAN": 7.25}, "at mid-gap": {"HSE06": 5.79, "HISS": 5.77, "r²SCAN": 5.54}, "at the conduction edge": {"HSE06": 4.59, "HISS": 4.49, "r²SCAN": 4.6}}}, "effect on the gap of monolayer WS₂": {"bare, it has the charge +2 across the gap, as a fixed charge or an ionised donor; with the passivant, it has a deep level in the gap, with a charge that has rebonded, but in charge +4 the passivant has left the vacancy": ["HSE06", "HISS", "TASK", "r²SCAN"]}, "lowest_held_charges_as_the_Fermi_level_rises_through_that_gap": {"bare": {"HSE06": ["+2"], "HISS": ["+2"], "TASK": ["+2"], "r²SCAN": ["+2"]}, "passivated": {"HSE06": ["+4", "+2"], "HISS": ["+4", "+2"], "r²SCAN": ["+4", "+2"]}}, "charge_transition_levels_eV": {"bare": {"+2/+1": {"HSE06": 3.5, "HISS": 3.65, "TASK": 3.73, "r²SCAN": 3.07}}, "passivated": {"+4/+2": {"HSE06": 1.64, "HISS": 1.71, "TASK": 1.71, "r²SCAN": 1.33}, "+2/+1, which are never the lowest together in HSE06": {"HISS": 4.0}, "+2/0": {"HSE06": 2.45, "HISS": 2.65, "TASK": 2.27, "r²SCAN": 2.08}, "+1/0, which are never the lowest together in HSE06": {"HSE06": 1.2, "HISS": 1.3, "TASK": 0.95, "r²SCAN": 0.98}}}, "agreement_of_the_functionals": {"spread_of_the_binding_energy_at_mid-gap": "0.25 eV, or 4% of HSE06's binding energy", "all_give_the_reaction_with_the_elements_one_sign": true}, "bare_at_mid-gap_in_HSE06": [{"charge": "+2", "net_spin_moment_mu_B": 0, "atoms": [{"atom": "Hf69", "bonds_angstrom": {"O129": 1.958, "O190": 2.095, "O95": 2.113, "O124": 2.138, "O178": 2.188, "O166": 2.299}, "iao_charge": 1.61, "iao_charge_in_the_clean_stack": 1.56}, {"atom": "Hf75", "bonds_angstrom": {"O128": 1.949, "O166": 2.026, "O143": 2.035, "O95": 2.093, "O139": 2.105, "O132": 2.684}, "iao_charge": 1.52, "iao_charge_in_the_clean_stack": 1.46}, {"atom": "Hf52", "bonds_angstrom": {"O186": 2.05, "O174": 2.057, "O108": 2.078, "O168": 2.124, "O143": 2.132, "O159": 2.18}, "iao_charge": 1.58, "iao_charge_in_the_clean_stack": 1.61}, {"atom": "O95", "bonds_angstrom": {"Hf75": 2.093, "Hf69": 2.113, "Hf77": 2.179}, "bond_angles_degrees": [102.3, 107.5, 144.1], "iao_charge": -0.8, "iao_charge_in_the_clean_stack": -0.81}, {"atom": "Hf74", "bonds_angstrom": {"O99": 1.935, "O139": 1.971, "O144": 2.049, "O162": 2.067, "O98": 2.106}, "iao_charge": 1.55, "iao_charge_in_the_clean_stack": 1.53}, {"atom": "O143", "bonds_angstrom": {"Hf75": 2.035, "Hf67": 2.112, "Hf52": 2.132}, "bond_angles_degrees": [101.3, 121.1, 137.4], "iao_charge": -0.79, "iao_charge_in_the_clean_stack": -0.79}], "distances_across_the_defect_angstrom": {"Hf69–Hf75": 3.39}, "new_bonds_angstrom": {"Hf52–O143": 2.13, "Hf69–O95": 2.11, "Hf75–O132": 2.68}, "broken_bonds_angstrom": {"Hf52–O95": 3.86, "Hf74–O143": 3.5}, "largest_move_of_a_host_atom_angstrom": {"within 5 Å": 1.63, "beyond": 0.59}}], "passivated_in_HSE06": [{"charge": "+4", "net_spin_moment_mu_B": 0, "atoms": [{"atom": "H199", "bonds_angstrom": {"O99": 1.005}, "iao_charge": 0.37}, {"atom": "H200", "bonds_angstrom": {"O183": 0.969}, "iao_charge": 0.39}, {"atom": "Hf69", "bonds_angstrom": {"O129": 1.939, "O190": 2.076, "O95": 2.12, "O124": 2.169, "O178": 2.174, "O166": 2.408}, "iao_charge": 1.62, "iao_charge_in_the_clean_stack": 1.56}, {"atom": "Hf75", "bonds_angstrom": {"O128": 1.984, "O143": 1.997, "O166": 2.0, "O95": 2.088, "O139": 2.166, "O132": 2.543}, "iao_charge": 1.53, "iao_charge_in_the_clean_stack": 1.46}, {"atom": "Hf52", "bonds_angstrom": {"O186": 2.024, "O108": 2.06, "O174": 2.099, "O143": 2.132, "O168": 2.149, "O159": 2.154}, "iao_charge": 1.58, "iao_charge_in_the_clean_stack": 1.61}, {"atom": "O95", "bonds_angstrom": {"Hf75": 2.088, "Hf69": 2.12, "Hf77": 2.197}, "bond_angles_degrees": [100.3, 108.0, 145.8], "iao_charge": -0.82, "iao_charge_in_the_clean_stack": -0.81}, {"atom": "Hf73", "bonds_angstrom": {"O105": 1.954, "O178": 1.975, "O170": 2.025, "O157": 2.076, "O124": 2.134}, "iao_charge": 1.55, "iao_charge_in_the_clean_stack": 1.51}, {"atom": "O141", "bonds_angstrom": {"Hf58": 2.105, "Hf79": 2.117, "Hf63": 2.16}, "bond_angles_degrees": [101.7, 102.2, 151.6], "iao_charge": -0.8, "iao_charge_in_the_clean_stack": -0.82}], "distances_across_the_defect_angstrom": {"Hf69–Hf75": 3.4}, "new_bonds_angstrom": {"Hf52–O143": 2.13, "Hf69–O95": 2.12, "Hf75–O132": 2.54, "Hf89–O166": 2.55, "Hf93–O130": 2.36, "O99–H199": 1.0, "O183–H200": 0.97}, "broken_bonds_angstrom": {"Hf52–O95": 3.87, "Hf73–O141": 3.0, "Hf74–O143": 3.7}, "largest_move_of_a_host_atom_angstrom": {"within 5 Å": 1.65, "beyond": 0.52}, "included_correction_for_periodic_images_eV": 0.9, "near_atoms_angstrom": {"O95": [0.04, 0.43, 0.97], "Hf69": [0.57, -1.61, 1.22], "H200": [2.37, 1.0, -0.2], "Hf75": [-1.93, 0.66, 1.63], "S2": [-1.11, -0.69, -2.48], "Hf77": [0.73, 2.51, 1.06], "O166": [-1.64, -1.25, 2.12], "O124": [2.63, -0.99, 0.98], "O139": [-1.36, 2.62, 0.9], "O183": [2.61, 1.63, 0.5], "S10": [0.49, 2.08, -2.46], "S7": [2.07, -0.68, -2.49], "O190": [-0.58, -3.29, 0.79], "O128": [-3.43, 0.5, 0.34], "O129": [0.67, -1.92, 3.14], "O178": [1.8, -3.36, 0.82], "O143": [-1.44, 1.4, 3.42], "O127": [-3.36, -2.38, 0.07], "O168": [2.89, 2.96], "S27": [0.48, -3.44, -2.5], "O138": [0.8, 4.33, 0.42], "H199": [-4.01, 1.92, 0.54], "Hf73": [-2.84, 1.48], "Hf52": [0.29, 1.74, 4.6], "O132": [-3.92, 0.97, 3.18], "O99": [-4.28, 2.77, 1.01], "O108": [-0.42, -0.09, 5.21], "Hf63": [0.7, -4.98, 1.44], "O105": [3.28, -2.77, 3.41], "O157": [4.95, -1.4, 2.08], "O174": [-1.02, 3.36, 4.84], "O159": [2.34, 2.04, 5.22], "O141": [2.6, 5.42, 2.29], "Hf58": [2.02, 4.61, 4.14], "O170": [4.99, -4.29, 1.46], "Hf79": [4.58, 4.7, 2.09], "O186": [0.21, 1.91, 6.62]}}, {"charge": "+3", "net_spin_moment_mu_B": 1, "atoms": [{"atom": "H199", "bonds_angstrom": {"O99": 0.999}, "iao_charge": 0.36}, {"atom": "H200", "bonds_angstrom": {"O183": 0.97}, "iao_charge": 0.38}, {"atom": "Hf69", "bonds_angstrom": {"O129": 1.961, "O190": 2.096, "O178": 2.103, "O124": 2.133, "O166": 2.21}, "iao_charge": 1.36, "iao_charge_in_the_clean_stack": 1.56}, {"atom": "Hf75", "bonds_angstrom": {"O166": 1.973, "O143": 1.994, "O128": 2.012, "O139": 2.092, "O95": 2.156}, "iao_charge": 1.35, "iao_charge_in_the_clean_stack": 1.46}], "distances_across_the_defect_angstrom": {"Hf69–Hf75": 3.18}, "new_bonds_angstrom": {"Hf77–O121": 2.45, "O99–H199": 1.0, "O183–H200": 0.97}, "largest_move_of_a_host_atom_angstrom": {"within 5 Å": 0.92}, "hirshfeld_spins": {"Hf69": 0.39}, "hyperfine_couplings_MHz": [{"atom": "Hf69", "isotope": "Hf-177", "isotropic": 291.0, "principal_values": [270.9, 275.8, 326.2]}, {"atom": "Hf75", "isotope": "Hf-177", "isotropic": 154.3, "principal_values": [139.8, 140.9, 182.1]}, {"atom": "S2", "isotope": "S-33", "isotropic": 39.3, "principal_values": [37.8, 39.5, 40.6]}, {"atom": "O95", "isotope": "O-17", "isotropic": -29.0, "principal_values": [-38.7, -24.3, -24.0]}], "localised_orbitals": [{"eV": 0.99, "spin": "up", "filling": 1.0, "share_on_the_near_atoms": 0.83, "largest_shares": {"Hf69": 0.31, "Hf75": 0.21, "H200": 0.07, "O95": 0.06}}], "included_correction_for_periodic_images_eV": 0.53}, {"charge": "+2", "net_spin_moment_mu_B": 0, "atoms": [{"atom": "H199", "bonds_angstrom": {"Hf69": 2.008, "Hf75": 2.041}, "bond_angles_degrees": [98.7], "iao_charge": -0.31}, {"atom": "H200", "bonds_angstrom": {"O190": 0.959}, "iao_charge": 0.37}, {"atom": "Hf69", "bonds_angstrom": {"O129": 1.961, "O124": 2.008, "H199": 2.008, "O95": 2.083, "O178": 2.151, "O166": 2.237}, "iao_charge": 1.52, "iao_charge_in_the_clean_stack": 1.56}, {"atom": "Hf75", "bonds_angstrom": {"O128": 1.921, "O166": 1.971, "O143": 2.034, "H199": 2.041, "O139": 2.079, "O95": 2.476}, "iao_charge": 1.42, "iao_charge_in_the_clean_stack": 1.46}, {"atom": "O190", "bonds_angstrom": {"H200": 0.959, "Hf89": 2.122, "Hf63": 2.151}, "bond_angles_degrees": [111.3, 120.5, 124.9], "iao_charge": -0.76, "iao_charge_in_the_clean_stack": -0.79}], "distances_across_the_defect_angstrom": {"Hf69–Hf75": 3.07}, "new_bonds_angstrom": {"Hf69–O95": 2.08, "Hf69–H199": 2.01, "Hf75–H199": 2.04, "O190–H200": 0.96}, "broken_bonds_angstrom": {"Hf69–O190": 3.61}, "largest_move_of_a_host_atom_angstrom": {"within 5 Å": 0.82, "beyond": 0.17}, "included_correction_for_periodic_images_eV": 0.23}, {"charge": "+1", "net_spin_moment_mu_B": 1, "atoms": [{"atom": "H199", "bonds_angstrom": {"H200": 0.862, "Hf69": 2.049}, "bond_angles_degrees": [83.0], "iao_charge": -0.05}, {"atom": "H200", "bonds_angstrom": {"H199": 0.862}, "iao_charge": -0.04}, {"atom": "Hf69", "bonds_angstrom": {"O129": 1.986, "H199": 2.049, "O190": 2.106, "O124": 2.132, "O178": 2.151, "O166": 2.212, "O95": 2.787}, "iao_charge": 1.39, "iao_charge_in_the_clean_stack": 1.56}, {"atom": "Hf75", "bonds_angstrom": {"O128": 1.953, "O166": 1.979, "O143": 1.992, "O139": 2.087, "O95": 2.23}, "iao_charge": 1.38, "iao_charge_in_the_clean_stack": 1.46}], "distances_across_the_defect_angstrom": {"Hf69–Hf75": 3.22}, "new_bonds_angstrom": {"Hf69–H199": 2.05, "H199–H200": 0.86}, "largest_move_of_a_host_atom_angstrom": {"beyond": 0.15}, "hirshfeld_spins": {"Hf69": 0.26, "Hf75": 0.21, "H199": 0.1}, "hyperfine_couplings_MHz": [{"atom": "H200", "isotope": "H-1", "isotropic": 307.2, "principal_values": [301.9, 304.1, 315.7]}, {"atom": "Hf75", "isotope": "Hf-177", "isotropic": 150.4, "principal_values": [140.4, 141.4, 169.2]}, {"atom": "H199", "isotope": "H-1", "isotropic": -16.2, "principal_values": [-40.7, -30.6, 22.7]}, {"atom": "O95", "isotope": "O-17", "isotropic": -28.1, "principal_values": [-37.2, -23.6, -23.4]}], "localised_orbitals": [{"eV": 1.44, "spin": "up", "filling": 1.0, "share_on_the_near_atoms": 0.9, "largest_shares": {"H199": 0.23, "H200": 0.18, "Hf75": 0.12}}], "included_correction_for_periodic_images_eV": 0.06}, {"charge": "0", "net_spin_moment_mu_B": 0, "atoms": [{"atom": "H199", "bonds_angstrom": {"Hf77": 1.978, "Hf75": 2.022}, "bond_angles_degrees": [97.3], "iao_charge": -0.26}, {"atom": "H200", "bonds_angstrom": {"Hf69": 1.904, "Hf75": 2.001}, "bond_angles_degrees": [105.4], "iao_charge": -0.27}, {"atom": "Hf69", "bonds_angstrom": {"H200": 1.904, "O129": 1.974, "O190": 2.062, "O178": 2.096, "O124": 2.144, "O166": 2.274}, "iao_charge": 1.49, "iao_charge_in_the_clean_stack": 1.56}, {"atom": "Hf75", "bonds_angstrom": {"O128": 1.971, "H200": 2.001, "H199": 2.022, "O166": 2.041, "O139": 2.1, "O95": 2.176, "O143": 2.279}, "iao_charge": 1.32, "iao_charge_in_the_clean_stack": 1.46}], "distances_across_the_defect_angstrom": {"Hf69–Hf75": 3.11}, "new_bonds_angstrom": {"Hf52–O143": 2.36, "Hf58–O159": 2.47, "Hf69–H200": 1.9, "Hf75–H199": 2.02, "Hf75–H200": 2.0, "Hf77–H199": 1.98}, "largest_move_of_a_host_atom_angstrom": {"within 5 Å": 0.43, "beyond": 0.42}, "localised_orbitals": [{"eV": -0.46, "spin": "both", "filling": 1.0, "share_on_the_near_atoms": 0.51, "largest_shares": {"H199": 0.2, "H200": 0.08, "O139": 0.05, "W9": 0.03}}], "included_correction_for_periodic_images_eV": 0.0}], "hydrogen's_vibrations_in_r²SCAN": {"charge": "+4", "stretches_with_only_that_bond's_atoms_moving_per_cm": [{"bond": "O183–H200", "length_angstrom": 0.974, "with_H": {"harmonic": 3621, "anharmonic_fundamental": 3435}, "with_D": {"harmonic": 2636, "anharmonic_fundamental": 2537}}], "harmonic_modes_of_its_H_with_all_other_atoms_held_per_cm": [433, 907, 993, 1189, 2634, 3516], "their_zero_point_energy_eV": {"H": 0.6, "D": 0.424}}, "higher_forms_with_the_passivant": {"charge +4": {"HSE06": [{"eV_higher": 0.07, "net_spin_moment_mu_B": 0, "new_bonds_angstrom": {"Hf52–O143": 2.14, "Hf69–O95": 2.13, "Hf75–O132": 2.53, "Hf89–O166": 2.78, "O128–H199": 1.02, "O183–H200": 0.97}, "broken_bonds_angstrom": {"Hf52–O95": 3.86, "Hf74–O143": 3.63}}], "r²SCAN": [{"eV_higher": 0.11, "net_spin_moment_mu_B": 0, "new_bonds_angstrom": {"Hf69–O95": 2.13, "Hf75–O132": 2.52, "O128–H199": 1.04, "O183–H200": 0.97}, "broken_bonds_angstrom": {"Hf52–O95": 3.85, "Hf74–O143": 3.66}}, {"eV_higher": 0.48, "net_spin_moment_mu_B": 0, "new_bonds_angstrom": {"Hf53–O180": 2.71, "Hf69–O95": 2.1, "Hf75–O99": 2.67, "Hf75–O132": 2.6, "Hf93–O130": 2.68, "O124–H200": 0.98, "O183–H199": 0.97}, "broken_bonds_angstrom": {"Hf52–O95": 3.85, "Hf74–O143": 3.52}}, {"eV_higher": 0.53, "net_spin_moment_mu_B": 0, "new_bonds_angstrom": {"Hf52–O107": 2.77, "Hf69–O95": 2.1, "Hf75–O132": 2.32, "O127–H199": 0.97, "O139–H200": 0.97}, "broken_bonds_angstrom": {"Hf52–O95": 3.85}}, {"eV_higher": 0.68, "net_spin_moment_mu_B": 0, "new_bonds_angstrom": {"Hf52–O107": 2.79, "Hf69–O95": 2.1, "Hf75–O99": 2.67, "Hf75–O132": 2.34, "O124–H199": 0.98, "O139–H200": 0.97}, "broken_bonds_angstrom": {"Hf52–O95": 3.82}}, {"eV_higher": 0.71, "net_spin_moment_mu_B": 0, "new_bonds_angstrom": {"Hf69–O95": 2.21, "Hf75–O132": 2.2, "O95–H199": 0.97, "O128–H200": 1.0}, "broken_bonds_angstrom": {"Hf52–O95": 4.27, "Hf74–O143": 3.57}}]}, "charge +3": {"r²SCAN": [{"eV_higher": 0.73, "net_spin_moment_mu_B": 1, "new_bonds_angstrom": {"O124–H200": 0.98, "O139–H199": 0.97}}, {"eV_higher": 0.95, "net_spin_moment_mu_B": 1, "new_bonds_angstrom": {"Hf77–O121": 2.39, "O166–H200": 1.02, "O183–H199": 0.97}}]}, "charge +2": {"HSE06": [{"eV_higher": 0.21, "net_spin_moment_mu_B": 0, "new_bonds_angstrom": {"Hf52–O143": 2.54, "Hf69–H200": 2.01, "Hf75–H200": 2.02, "O95–H199": 0.97}}], "r²SCAN": [{"eV_higher": 0.14, "net_spin_moment_mu_B": 0, "new_bonds_angstrom": {"Hf69–H200": 2.02, "Hf75–H200": 2.01, "O95–H199": 0.98}}, {"eV_higher": 0.18, "net_spin_moment_mu_B": 0, "new_bonds_angstrom": {"Hf69–O95": 2.03, "Hf69–H199": 1.99, "Hf75–O99": 2.31, "Hf75–O132": 2.2, "Hf77–H199": 2.17, "Hf92–O145": 2.47, "O190–H200": 0.96}, "broken_bonds_angstrom": {"Hf75–O95": 3.38, "Hf92–O174": 3.1}}, {"net_spin_moment_mu_B": 0, "new_bonds_angstrom": {"Hf69–H200": 2.02, "Hf75–O99": 2.38, "Hf75–O132": 2.16, "Hf77–H200": 2.45, "O95–H199": 0.99}, "broken_bonds_angstrom": {"Hf74–O143": 3.28, "Hf75–O95": 3.4}}, {"eV_higher": 0.31, "net_spin_moment_mu_B": 0, "new_bonds_angstrom": {"Hf53–H199": 2.44, "Hf69–H200": 1.99, "Hf75–H200": 2.04, "O124–H199": 0.98}}, {"eV_higher": 0.49, "net_spin_moment_mu_B": 0, "new_bonds_angstrom": {"Hf69–H200": 2.0, "Hf75–H200": 2.04, "O110–H199": 0.98}}, {"eV_higher": 0.73, "net_spin_moment_mu_B": 0, "new_bonds_angstrom": {"Hf69–H200": 1.99, "Hf75–H200": 2.08, "O166–H199": 1.03}}, {"eV_higher": 2.06, "net_spin_moment_mu_B": 0, "new_bonds_angstrom": {"Hf77–O121": 2.44, "O99–H199": 1.01, "O183–H200": 0.98}}]}, "charge +1": {"r²SCAN": [{"eV_higher": 0.11, "net_spin_moment_mu_B": 1, "new_bonds_angstrom": {"Hf69–H200": 2.44, "H199–H200": 0.8}}]}, "charge 0": {"HSE06": [{"eV_higher": 0.1, "net_spin_moment_mu_B": 0, "new_bonds_angstrom": {"Hf69–H199": 2.02, "Hf69–H200": 1.88, "Hf75–H199": 1.98}}], "r²SCAN": [{"net_spin_moment_mu_B": 0, "new_bonds_angstrom": {"Hf69–H199": 2.02, "Hf69–H200": 1.88, "Hf75–H199": 1.98}}]}}, "run_times": ["r²SCAN relaxation in our DFT code, 40 runs (197 to 199 atoms): 143 to 2,231 s each on 16 vCPUs (AMD EPYC, AMD EPYC 9755, AMD EPYC 9R45, Intel Xeon).", "search of the defect's forms with the learned potential PET-MAD, 6 runs (197 to 199 atoms): 181 to 330 s each on 16 vCPUs (AMD EPYC, Intel Xeon).", "r²SCAN single point with a search for lower states in our DFT code, 9 runs (197 to 199 atoms): 217 to 1,853 s each on 16 vCPUs (AMD EPYC, Intel Xeon, Intel Xeon 6975P-C, Intel Xeon Platinum 8375C).", "r²SCAN rough single points on the proposed forms in our DFT code, 15 runs (197 to 199 atoms): 55 to 282 s each on 16 vCPUs (AMD EPYC, AMD EPYC 9755, Intel Xeon, Intel Xeon 6975P-C).", "relaxations with a learned potential, and not DFT, 19 runs (197 to 199 atoms): 5 to 16 s each on one shared H100.", "HSE06 relaxation in our DFT code, 5 runs (197 to 199 atoms): 903 to 1,608 s each on 16 vCPUs (AMD EPYC, Intel Xeon).", "HSE06 single point with a search for lower states in our DFT code (198 atoms): 57 s on one H200.", "HSE06 relaxation in our DFT code, 2 runs (197 to 199 atoms): 1,583 to 1,701 s each on 32 vCPUs (AMD EPYC 9755, Intel Xeon).", "HSE06 single point with a search for lower states in our DFT code, 6 runs (197 to 199 atoms): 1,421 to 9,719 s each on 32 vCPUs (AMD EPYC, Intel Xeon).", "HISS single point with a search for lower states in our DFT code, 8 runs (197 to 199 atoms): 66 to 91 s each on one H100.", "TASK single point with a search for lower states in our DFT code, 3 runs (197 to 198 atoms): 577 to 613 s each on 16 vCPUs (AMD EPYC, Intel Xeon).", "r²SCAN relaxation in our DFT code, 39 runs (198 to 199 atoms): 15 to 52 s each on one H100.", "r²SCAN single point with a search for lower states in our DFT code, 5 runs (199 atoms): 16 to 17 s each on one H100.", "HSE06 relaxation in our DFT code, 8 runs (199 atoms): 24 to 59 s each on one H100.", "HSE06 single point with a search for lower states in our DFT code, 5 runs (199 atoms): 52 to 56 s each on one H100.", "TASK single point with a search for lower states in our DFT code, 5 runs (199 atoms): 18 to 26 s each on one H100.", "r²SCAN displacements of hydrogen in our DFT code (199 atoms): 1,195 s on 16 vCPUs (AMD EPYC 9755)."]}